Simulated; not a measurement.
{"formula": "C11H9CuN2O6P", "space_group": "P-1", "property": "orbital make-up of the electronic states", "method": {"name": "r²SCAN+rVV10, with Löwdin's projections of the states", "program": "our DFT code", "known_error": "In our tests on 61 crystals, our DFT code and VASP agreed within 0.05 eV on a centre and 1 point on a share nine times in ten, but another choice of orbitals often changes a share by 10 to 60% of itself, and typically moves a centre by 0.1 eV, or by 0.3 for an early metal's d and 0.7 for a metal's p."}, "notes": ["Our DFT code projects the states on free atoms' orbitals, made orthogonal by Löwdin's method, and our own script averages over energy, so counts and shares are approximate.", "A shell's centre is the mean energy of the middle 80% of its filled states, over all its element's atoms, and its marks are the means around their 10% and 90% points. Its count includes its share of the bonds, so a formally empty shell has one too.", "Energies are from the valence-band top, and states are counted down to −12 eV. A shell may have gaps between its marks, so its centre is a mean and needn't be a level. Weight in a distant band can pull a mark far out, and the centre too.", "The shares of the highest filled and the lowest empty state are means over any states that are degenerate with them. Those within 0.3 eV can differ, since a flatter band nearby can outweigh that state.", "The rest of the states lies in shells that aren't named, such as most elements' outer s, or in no orbital, as between the atoms. Most metals' empty p shells aren't projected on, so their neighbours' counts and shares take in part of that weight.", "The remaining notes are on the crystal's structure and ground state.", "r²SCAN binds monovalent Cu in oxides too weakly against divalent Cu and the metal, by about 0.1 eV for each Cu atom in our test against measurement. So it makes Cu₂O unstable against CuO and Cu, though the real one is stable.", "Without a U, the gap in r²SCAN+rVV10 of a compound with moments on an open d shell can be several times too narrow.", "r²SCAN+rVV10 can choose the wrong magnetic order, or give one to a crystal that really has none."], "caution": "Some of these results are doubtful; see the notes after them.", "values": {"filled_shells": {"N 2p": {"electrons_per_atom": 3.5, "centre_eV": -5.11, "lower_mark_eV": -9.6, "upper_mark_eV": -1.8}, "H 1s": {"electrons_per_atom": 0.6, "centre_eV": -6.53, "lower_mark_eV": -10.4, "upper_mark_eV": -3.6}, "Cu 3d": {"electrons_per_atom": 9.2, "centre_eV": -2.06, "lower_mark_eV": -4.6, "upper_mark_eV": -0.6}, "C 2p": {"electrons_per_atom": 2.6, "centre_eV": -5.46, "lower_mark_eV": -10.0, "upper_mark_eV": -1.8}, "P 3p": {"electrons_per_atom": 1.1, "centre_eV": -6.13, "lower_mark_eV": -8.6, "upper_mark_eV": -2.9}, "O 2p": {"electrons_per_atom": 4.9, "centre_eV": -3.7, "lower_mark_eV": -7.9, "upper_mark_eV": -1.2}}, "shares_within_0.3_eV_of_the_valence_band_top_percent": {"Cu 3d": 33, "O 2p": 30, "N 2p": 21, "C 2p": 5, "H 1s": 2, "P 3p": 1, "the rest": 9}, "shares_within_0.3_eV_of_the_conduction_band_bottom_percent": {"Cu 3d": 53, "N 2p": 15, "O 2p": 12, "C 2p": 10, "H 1s": 1, "P 3p": 1, "the rest": 9}, "shares_of_the_highest_filled_state_percent": {"Cu 3d": 34, "O 2p": 29, "N 2p": 22, "C 2p": 5, "H 1s": 2, "the rest": 9}, "shares_of_the_lowest_empty_state_percent": {"Cu 3d": 59, "N 2p": 13, "O 2p": 12, "C 2p": 4, "P 3p": 1, "H 1s": 1, "the rest": 10}, "other_spins_edge_below_the_valence_band_top_eV": 0.34, "other_spins_edge_above_the_conduction_band_bottom_eV": 0.25, "top_and_bottom_have_opposite_spins": true}, "structure": {"cell": {"a": 8.157, "b": 8.626, "c": 9.327, "alpha": 102.76, "beta": 104.67, "gamma": 105.66}, "sites": [["N", "2i", 0.061, 0.4647, 0.2823], ["N", "2i", 0.2717, 0.3644, 0.4666], ["H", "2i", 0.002, 0.8981, 0.3667], ["H", "2i", 0.1154, 0.5989, 0.9388], ["H", "2i", 0.159, 0.3158, 0.8942], ["H", "2i", 0.2552, 0.0305, 0.8768], ["H", "2i", 0.3725, 0.1729, 0.4858], ["H", "2i", 0.3668, 0.7296, 0.7457], ["H", "2i", 0.452, 0.932, 0.2147], ["H", "2i", 0.437, 0.6804, 0.234], ["H", "2i", 0.4442, 0.393, 0.1052], ["Cu", "2i", 0.1072, 0.2481, 0.2497], ["C", "2i", 0.0178, 0.7751, 0.3434], ["C", "2i", 0.0477, 0.4991, 0.8284], ["C", "2i", 0.0729, 0.344, 0.802], ["C", "2i", 0.1332, 0.7385, 0.4588], ["C", "2i", 0.1527, 0.5797, 0.4253], ["C", "2i", 0.2362, 0.8794, 0.6098], ["C", "2i", 0.2678, 0.5193, 0.533], ["C", "2i", 0.3742, 0.2955, 0.5484], ["C", "2i", 0.3687, 0.6071, 0.6888], ["C", "2i", 0.48, 0.3785, 0.7037], ["C", "2i", 0.4761, 0.5361, 0.7741], ["P", "2i", 0.2119, 0.9633, 0.0768], ["O", "2i", 0.0345, 0.8311, 0.9676], ["O", "2i", 0.1488, 0.912, 0.6998], ["O", "2i", 0.2074, 0.0703, 0.2273], ["O", "2i", 0.2975, 0.0868, 0.9924], ["O", "2i", 0.3408, 0.8619, 0.1208], ["O", "2i", 0.3974, 0.9556, 0.6298]], "relaxed_in": "r²SCAN+rVV10", "starting_structure": "a measured one from the Crystallography Open Database"}, "ground_state": {"method": "r²SCAN+rVV10", "program": "our DFT code", "energy_above_hull_meV_per_atom": 196, "magnetic_order": "ferromagnetic", "kind_of_order_is_decided_in_this_method": false}, "notes_on_the_results": {"notes": ["What a shell has below the lowest energy that is counted, as in the 2s bands of N, O and F, is left out, so its count can be short. That limit may run through a band here, so the marks and centres of H 1s may depend on it.", "The remaining notes are on the crystal's structure and ground state.", "Its volume ends 5% smaller than in the measured structure from which it began. The calculation leaves out thermal and zero-point expansion.", "The magnetic order is undecided, since the lowest states are too close to rank with confidence.", "The gap depends on the order: in r²SCAN+rVV10 and on the same k-points, another state, with opposed spins and no net moment, has a gap that is 0.07 eV wider."]}, "run_times": {"this_property": ["Our DFT code, r²SCAN+rVV10 single point with density of states (60 atoms, 48 k-points, 392-point k-mesh for the density of states, spin-polarised): 6.2 min on 16 vCPUs (AMD EPYC)."]}}